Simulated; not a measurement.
{"formula": "RbZr2(PO4)3", "space_group": "R-3c", "property": "point defect", "of": {"defect": "Cl on O's site", "site": ["O", "36f", 0.0548, 0.2143, 0.2009]}, "method": {"name": "r²SCAN supercell at one k-point, searched from several starting structures in PBEsol, corrected for its size, and set against HSE06's band edges", "program": "VASP 6.6.1, with our DFT code for the band edges and the permittivity, and pydefect 0.10.1 for the correction"}, "notes": ["Charges from +1 to −1 were calculated, in a supercell of 108 atoms whose images lie 9.6 Å apart. There, at one mean-value k-point, away from Γ, VASP relaxed twelve defect structures with PBEsol, and then, with r²SCAN, the best at each charge that the defect held. A relaxation stops, often at its first step in the second functional, once it is predicted to gain under 4 meV more in the first or 8 meV in the second, and that gain is counted. One that runs out of steps may have up to 50 meV left. The size correction (after Kumagai and Oba) uses a static permittivity of 9.5 to 9.7 by axis. Of two sites it is on the one that is lowest at a charge of +1, by 0.48 eV in PBEsol. Its other charges were started only there, and on another site its levels may differ.", "The remaining notes are on the crystal's structure and ground state.", "The gap in r²SCAN is typically 20 to 30% too narrow, by our tests."], "caution": "Some of these results are doubtful; see the notes after them.", "values": {"host_band_gap_eV": 6.33, "stable_charges": [1, -1], "transition_levels": [{"charges": "+1/-1", "above_valence_band_eV": 4.17, "below_conduction_band_eV": 2.15}], "formation_energy_with_fermi_level_at_valence_band_top_eV": {"+1": -1.9, "0": 2.82, "-1": 6.46}, "formation_energy_with_fermi_level_in_mid_gap_eV": 1.27, "growth_for_these_energies": {"favours_the_defect": "most", "chemical_potentials_from_elements_at_0_K_eV": {"Cl": -1.6, "O": -3.41}, "in_equilibrium_with": ["elemental P", "solid ZrP₂O₇ (structure by analogy)", "solid Zr₂O(PO₄)₂ from the Materials Project", "solid Rb₂ZrCl₆ from the Materials Project"]}}, "structure": {"cell": {"a": 8.707, "c": 24.529}, "sites": [["Rb", "6b", 0, 0, 0], ["Zr", "12c", 0, 0, 0.1511], ["P", "18e", 0.2848, 0, 0.25], ["O", "36f", 0.0262, 0.2017, 0.9004], ["O", "36f", 0.0548, 0.2143, 0.2009]], "relaxed_in": "r²SCAN", "starting_structure": "a calculated one from the Materials Cloud three-dimensional crystals database, as copied in the data set Massive Atomic Diversity"}, "ground_state": {"method": "r²SCAN", "program": "our DFT code", "energy_above_hull_meV_per_atom": 0, "magnetic_order": "none"}, "notes_on_the_results": {"notes": ["Aligned by the mean electrostatic potential, HSE06's valence-band top lies 0.81 eV below r²SCAN's, and its conduction-band bottom 0.38 eV above r²SCAN's, whose gap is 5.13 eV with the supercell's settings. Unless it is said below, a deep level stays put while those edges move, so its depth changes by that edge's shift.", "The level (+1/−1) takes more than one electron at once (negative U), and there the charge 0 lies 0.54 eV higher.", "At a charge of +1, it has 1 P at 2.08 Å and 1 Zr at 2.67 Å, where O had 1 P at 1.53 Å and 1 Zr at 2.08 Å, and lies 0.7 Å off the site. At a charge of −1, it has 1 Zr at 2.40 Å, 2 O at 2.81 to 2.90 Å and 1 Rb at 3.15 Å, where O had 1 P at 1.53 Å, 1 Zr at 2.08 Å and 2 O at 2.49 to 2.89 Å (of which 1 P is now 3.27 Å away), and lies 0.8 Å off the site, and one P atom has moved 1.4 Å away from the defect's site.", "Cl₂ and O₂ are taken as no richer than at 1000 K and 1 bar, and all else is at 0 K. With the Fermi level less than 1.90 eV above the valence-band top its energy is below zero, so it would form until it had pushed the Fermi level back.", "Only the nearest neighbours are listed, so longer bonds may be left out. HSE06 often makes so wide a gap too narrow, by a few tenths of an eV or, in the widest, by over 2 eV, so levels may lie further from one edge or both than is given, and one just inside the true gap may be missed. The edges' error also passes into the formation energies of charged states, and of those with a shallow or localised carrier."], "on_the_method": {"known_error": "Twenty donors' levels were 0.15 eV from measured ones on average, but the seven deeper than 0.1 eV were 0.4 off and the worst 1.4; formation energies were 0.5 eV off for Schottky and Frenkel pairs, nearly all in halides, and a like calculation of neutral oxygen vacancies was 0.8 eV off."}}, "run_times": {"this_property": ["Our DFT code, r²SCAN single point (36 atoms, 25 k-points): 17 s on 4 vCPUs (Intel Xeon).", "Our DFT code, HSE06 single point with band energies (36 atoms, 16 k-points, bands at 2 k-points): 89 s on 16 vCPUs (AMD EPYC).", "Our DFT code, r²SCAN single point with band energies (36 atoms, 50 k-points, bands at 4 k-points): 13 s on 16 vCPUs (Intel Xeon).", "Our DFT code, r²SCAN DFPT Γ-point phonons, permittivity and Born charges with their ground state (36 atoms, 25 k-points, further k-points of its own for the field's response): 81 s on 16 vCPUs (AMD EPYC).", "pydefect, finite-size charge corrections, 11 runs: 2 to 4 s each on 4 vCPUs, summing to 33 s.", "Its runs, timed or not, include those on the perfect crystal, and any on an element, but not those behind its hull of competing phases."]}}